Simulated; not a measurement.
{"formula": "B2AsP", "space_group": "I-42d", "property": "shifts of the vibrations at Γ with pressure", "method": {"name": "harmonic modes at Γ, from force constants by perturbation theory in r²SCAN, in cells with 2% less and more volume, with the shape and atoms relaxed", "program": "The DFT code, with our own scripts for the modes and their slopes", "known_error": "In our tests on 14 insulators without moments, half of 62 measured slopes, all under 10 cm⁻¹ per GPa, were met within 0.4, and nine in ten within 1.1."}, "notes": ["A Grüneisen parameter is −d ln ν/d ln V, and a slope is that times the frequency over the bulk modulus, both at zero pressure and 0 K.", "Polar modes are taken at their transverse frequencies.", "In our tests, two codes' Grüneisen parameters differed by up to 0.15 for lines above 170 cm⁻¹, and mostly by up to 0.4 for those from 90 to 150, and none under 90 was compared.", "The remaining notes are on the crystal's structure and ground state.", "The gap in r²SCAN is typically 20 to 30% too narrow, by our tests."], "values": {"highest_mode_slope_cm-1_per_GPa": 6.3, "highest_mode_gruneisen_parameter": 1.23, "least_gruneisen_parameter_of_modes_from_50_cm-1": 0.21, "modes": [{"frequency_cm-1": 224, "symmetry": "E", "allowed_in": "Raman and infrared", "gruneisen_parameter": 0.21, "slope_cm-1_per_GPa": 0.3, "kinetic_energy_and_motion": "As 88%"}, {"frequency_cm-1": 262, "symmetry": "B1", "allowed_in": "Raman", "gruneisen_parameter": 0.57, "slope_cm-1_per_GPa": 1.0, "kinetic_energy_and_motion": "As 89%"}, {"frequency_cm-1": 301, "symmetry": "B2", "allowed_in": "Raman and infrared", "gruneisen_parameter": 0.45, "slope_cm-1_per_GPa": 0.9, "kinetic_energy_and_motion": "P 55%, As 35%"}, {"frequency_cm-1": 348, "symmetry": "E", "allowed_in": "Raman and infrared", "gruneisen_parameter": 0.68, "slope_cm-1_per_GPa": 1.5, "kinetic_energy_and_motion": "P 54%, As 35%"}, {"frequency_cm-1": 391, "symmetry": "E", "allowed_in": "Raman and infrared", "gruneisen_parameter": 0.63, "slope_cm-1_per_GPa": 1.6, "kinetic_energy_and_motion": "P 81%"}, {"frequency_cm-1": 472, "symmetry": "B1", "allowed_in": "Raman", "gruneisen_parameter": 0.83, "slope_cm-1_per_GPa": 2.5, "kinetic_energy_and_motion": "P 86%"}, {"frequency_cm-1": 637, "symmetry": "E", "allowed_in": "Raman and infrared", "gruneisen_parameter": 1.39, "slope_cm-1_per_GPa": 5.7, "kinetic_energy_and_motion": "B 93%; stretches B–As"}, {"frequency_cm-1": 645, "symmetry": "A1", "allowed_in": "Raman", "gruneisen_parameter": 1.26, "slope_cm-1_per_GPa": 5.2, "kinetic_energy_and_motion": "B 100%; stretches B–As and B–P"}, {"frequency_cm-1": 647, "symmetry": "A2", "allowed_in": "neither Raman nor infrared", "gruneisen_parameter": 1.23, "slope_cm-1_per_GPa": 5.1, "kinetic_energy_and_motion": "B 100%; stretches B–As"}, {"frequency_cm-1": 693, "symmetry": "E", "allowed_in": "Raman and infrared", "gruneisen_parameter": 1.47, "slope_cm-1_per_GPa": 6.6, "kinetic_energy_and_motion": "B 85%; stretches B–P"}, {"frequency_cm-1": 718, "symmetry": "B2", "allowed_in": "Raman and infrared", "gruneisen_parameter": 1.1, "slope_cm-1_per_GPa": 5.1, "kinetic_energy_and_motion": "B 94%; stretches B–As"}, {"frequency_cm-1": 745, "symmetry": "B1", "allowed_in": "Raman", "gruneisen_parameter": 1.37, "slope_cm-1_per_GPa": 6.5, "kinetic_energy_and_motion": "B 93%; stretches B–As and B–P"}, {"frequency_cm-1": 771, "symmetry": "A2", "allowed_in": "neither Raman nor infrared", "gruneisen_parameter": 1.06, "slope_cm-1_per_GPa": 5.3, "kinetic_energy_and_motion": "B 100%; stretches B–P"}, {"frequency_cm-1": 774, "symmetry": "E", "allowed_in": "Raman and infrared", "gruneisen_parameter": 1.07, "slope_cm-1_per_GPa": 5.3, "kinetic_energy_and_motion": "B 76%, P 22%; stretches B–P"}, {"frequency_cm-1": 791, "symmetry": "B2", "allowed_in": "Raman and infrared", "gruneisen_parameter": 1.23, "slope_cm-1_per_GPa": 6.3, "kinetic_energy_and_motion": "B 80%, P 19%; stretches B–P"}], "bulk_modulus_GPa": 155, "percent_change_of_axes_for_1_percent_of_volume": {"a": 0.34, "c": 0.33}}, "structure": {"cell": {"a": 4.659, "c": 9.305}, "sites": [["B", "8d", 0.2684, 0.25, 0.125], ["As", "4a", 0, 0, 0], ["P", "4b", 0, 0, 0.5]], "relaxed_in": "r²SCAN", "starting_structure": "a calculated one from the Alexandria database"}, "ground_state": {"method": "r²SCAN", "program": "dft", "energy_above_hull_meV_per_atom": 17, "magnetic_order": "none"}, "notes_on_the_results": {"notes": ["A separate calculation of its harmonic spectrum, by frozen waves, found no imaginary mode at its own wavevectors."]}, "run_times": {"this_property": ["r²SCAN relaxation in a fixed cell, 5 runs (8 atoms, 400 k-points, 1 step): 6 to 9 s each on 4 vCPUs (AMD EPYC), summing to 39 s.", "r²SCAN DFPT Γ-point phonons with their ground state, 3 runs (8 atoms, 128 k-points): 11 to 13 s each on 16 vCPUs (AMD EPYC), summing to 37 s.", "Together these used 12 vCPU-minutes."]}}